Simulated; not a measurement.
{"formula": "Y4PdGa3", "space_group": "Pmm2", "property": "magnetic moments under pressure", "method": {"name": "r²SCAN, from cells of slightly less and more volume with the shape and atoms relaxed, at 0 K", "program": "dft", "known_error": "In our tests of r²SCAN on three strongly magnetic metals, the net moment's fall with pressure was within 12% of the measured one in two of them, but three times too small in YFe₂, and in 29 crystals whose d ln m/d ln V was 1 or more, another meta-GGA found no magnetic order in half, and typically differed by a factor of two in the rest."}, "caution": "The crystal's structure or ground state is in some doubt; see the notes after the results.", "values": {"log_moment_slope_with_log_volume": -3.03, "hydrostatic_bulk_modulus_GPa": 73.2}, "structure": {"cell": {"a": 4.105, "b": 4.185, "c": 10.96}, "sites": [["Y", "1a", 0, 0, 0], ["Y", "1b", 0, 0.5, 0.2879], ["Y", "1c", 0.5, 0, 0.5087], ["Y", "1d", 0.5, 0.5, 0.7854], ["Pd", "1a", 0, 0, 0.7229], ["Ga", "1b", 0, 0.5, 0.5662], ["Ga", "1c", 0.5, 0, 0.2181], ["Ga", "1d", 0.5, 0.5, 0.0733]], "relaxed_in": "r²SCAN", "starting_structure": "a calculated one from the Alexandria database"}, "ground_state": {"method": "r²SCAN", "program": "dft", "energy_above_hull_meV_per_atom": 49, "magnetic_order": "ferromagnetic", "kind_of_order_is_decided_in_this_method": false}, "notes_on_the_results": {"notes": ["With 2% less and more volume (steps of 0.02 in ln V), and the shape and atoms relaxed, in the same magnetic order, the pressure changes by +1.51 and −1.42 GPa, which is a bulk modulus of 73.2 GPa. Each 1% of volume changes a by 0.54%, b by 0.18% and c by 0.28%.", "The integral of the spin density's size, which is 0.08 μB per atom, changes by +5.90% when squeezed and by −6.24% when stretched, so d ln m/d ln V is −3.03. The net moment changes by +0.020 and −0.026 μB per formula unit.", "The remaining notes are on the crystal's structure and ground state.", "DFT often gives a metal weak moments that the real one lacks, so this one's may not be real."]}, "run_times": {"this_property": ["r²SCAN relaxation in a fixed cell, 8 runs (8 atoms, 432 k-points, spin-polarised): from 68 s (2 steps) to 2.1 min (4 steps) on 16 vCPUs (AMD EPYC), summing to 13 min."]}}